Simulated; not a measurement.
{"formula": "BaAg2CrSe4", "space_group": "I222", "property": "plasma frequency and Fermi velocity", "method": {"name": "r²SCAN+rVV10", "program": "The DFT code and BoltzTraP2 26.3.1", "known_error": "In our tests on 28 metals, its plasma frequencies missed the measured ones by 13% in the median and were mostly too high, most of all in the magnets Fe and FeSn, at 1.7 and 2.6 times the measured."}, "notes": ["BoltzTraP2 interpolated the bands from 428 irreducible k-points. The sums over the Fermi surface are at 300 K, without spin–orbit coupling. The plasma frequency is Drude's, unscreened. All electrons are taken to have one mean free path λ, which isn't calculated. Correlations that make electrons heavier are left out.", "These are the figures of the magnetic order that is given, and can change much with that order.", "The remaining notes are on the crystal's structure and ground state.", "Without a U, r²SCAN+rVV10 can turn an insulating sulfide or selenide with moments into a metal, as r²SCAN did GaV₄S₈ in our tests, though most such metals had no gap in HSE06 either.", "r²SCAN+rVV10 can give a metal moments that are too large, or that the real one lacks, and can choose the wrong order."], "caution": "Some of these results are doubtful; see the notes after them.", "structure": {"cell": {"a": 6.793, "b": 7.345, "c": 8.27}, "sites": [["Ag", "4i", 0, 0, 0.3236], ["Ba", "2b", 0.5, 0, 0], ["Cr", "2d", 0, 0.5, 0], ["Se", "8k", 0.1865, 0.3054, 0.1619]], "relaxed_in": "r²SCAN+rVV10", "starting_structure": "a calculated one from the Open Quantum Materials Database"}, "values": {"plasma_frequency_eV": 0.67, "rms_fermi_velocity_1e5_m_per_s": 1.68, "resistivity_times_mean_free_path_1e-16_ohm_m2": 251, "lowest_plasma_frequency_eV": 0.63, "highest_plasma_frequency_eV": 0.7, "resistivity_times_mean_free_path_along_best_axis_1e-16_ohm_m2": 221, "resistivity_times_mean_free_path_along_worst_axis_1e-16_ohm_m2": 316, "spin_polarisation_of_current_percent": -12}, "ground_state": {"method": "r²SCAN+rVV10", "program": "dft", "energy_above_hull_meV_per_atom": 103, "magnetic_order": "ferromagnetic"}, "notes_on_the_results": {"notes": ["The plasma frequency is 0.70 eV along a, 0.67 along b and 0.63 along c, with a root mean square of 0.67.", "The resistivity times λ is 221 × 10⁻¹⁶ Ω m² along b, 233 along a and 316 along c, with a harmonic mean of 251.", "The mean plasma frequency is 0.44 eV for the majority spin and 0.50 eV for the minority spin, which add in squares. In these sums the two spins have 0.14 and 0.01 states per eV and atom, with root-mean-square velocities of 1.17 and 4.30 × 10⁵ m/s. With one relaxation time, the current's spin polarisation is 12%, in favour of the minority spin.", "In this method it has few carriers, whose number rests on a slight overlap of the bands, so these figures are only rough."]}, "run_times": {"this_property": ["r²SCAN+rVV10 single point with band energies, 5 runs (8 atoms, 8×8×8 k-mesh, spin-polarised): from 37 s (bands at 64 k-points) to 92 s (bands at 320 k-points) on 16 vCPUs (AMD EPYC), summing to 5.1 min.", "BoltzTraP2, band interpolation and Boltzmann transport, 3 runs (8 atoms, 5 bands): from 3 s (64 irreducible k-points) to 4 s (428 irreducible k-points) on 4 vCPUs (AMD EPYC), summing to 11 s.", "Together these used 82 vCPU-minutes."]}}